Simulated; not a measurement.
{"formula": "C10H2F4O2S", "space_group": "P-1", "property": "refractive index and optical absorption", "method": {"name": "r²SCAN+rVV10 by independent particles, moved to HSE06's gap, without excitons, local fields, phonons or spin–orbit coupling", "program": "dft", "known_error": "In our tests on three crystals of molecules or rare-gas atoms the refractive index was 6 to 9% too high, partly because their relaxed cells are denser than the measured ones."}, "notes": ["Local fields, which are strong in a molecule or a molecular ion, would lower the index most along its bonds, and can halve the birefringence, though they hardly changed a carbonate's.", "The onsets rest on HSE06's gap, which is too narrow in such crystals, and leave out excitons, which lower a real edge and so take back much of that error, or reverse it. In our two tests, that gap lay 0.3 and 0.4 eV above the measured edge of absorption.", "Coordinates of k are in the reciprocal axes of the conventional cell.", "The remaining notes are on the crystal's structure and ground state.", "In a crystal of molecules, the gap in r²SCAN+rVV10 was typically 35 to 45% narrower than by G₀W₀ in our tests."], "structure": {"cell": {"a": 5.594, "b": 8.074, "c": 10.573, "alpha": 106.84, "beta": 99.61, "gamma": 103.73}, "sites": [["C", "2i", 0.0993, 0.3851, 0.0763], ["C", "2i", 0.1176, 0.5929, 0.2969], ["C", "2i", 0.1173, 0.3059, 0.5042], ["C", "2i", 0.1267, 0.5093, 0.7104], ["C", "2i", 0.132, 0.7956, 0.504], ["C", "2i", 0.1433, 0.7165, 0.9311], ["C", "2i", 0.2097, 0.2305, 0.3978], ["C", "2i", 0.2304, 0.9477, 0.6173], ["C", "2i", 0.2265, 0.5394, 0.1893], ["C", "2i", 0.2543, 0.6626, 0.8245], ["H", "2i", 0.3919, 0.2806, 0.3791], ["H", "2i", 0.4132, 0.0489, 0.6466], ["O", "2i", 0.2483, 0.4671, 0.6088], ["O", "2i", 0.2592, 0.7437, 0.4061], ["S", "2i", -0.013, 0.0343, 0.2866], ["F", "2i", 0.21, 0.3371, 0.9751], ["F", "2i", 0.2687, 0.8648, 0.039], ["F", "2i", 0.4579, 0.6388, 0.1937], ["F", "2i", 0.4872, 0.7613, 0.8311]], "relaxed_in": "r²SCAN+rVV10", "starting_structure": "a measured one from the Crystallography Open Database"}, "values": {"refractive_index_at_long_wavelengths": 1.8, "electronic_permittivity": 3.23, "refractive_index_at_589_nm": 1.85, "refractive_index_at_589_nm_by_polarisation": {"at 34° from b": 1.49, "at 35° from a": 1.91, "at 42° from c": 2.09}, "birefringence_at_long_wavelengths": 0.534, "birefringence_at_589_nm": 0.598, "abbe_number": 22, "onset_of_direct_absorption_at_1_per_μm_eV": 4.58, "onset_above_band_gap_eV": 0.43, "onset_of_direct_absorption_at_10_per_μm_eV": 4.82, "direct_absorption_at_589_nm_per_μm": 0, "efficiency_of_an_ideal_solar_cell_0.5_μm_thick_by_direct_absorption_percent": 0.0}, "ground_state": {"method": "r²SCAN+rVV10", "program": "dft", "energy_above_hull_meV_per_atom": 395, "magnetic_order": "none"}, "notes_on_the_results": {"notes": ["Every transition is moved up by 0.97 eV, which makes the least direct gap 4.28 eV, as in HSE06. The band gap in HSE06 is 4.15 eV, and without phonons nothing is absorbed between the two.", "The transition across r²SCAN+rVV10's least direct gap, at a point near k = (−0.04, 0.21, 0.21), is weak: its Kane energy 2|p|²/m is 0.03 eV, as a mean over polarisations. The first transition at that point whose mean Kane energy is 1 eV or more lies 0.81 eV higher.", "Direct absorption that is under 1 per μm, but can still matter in a thick piece, begins at the least direct gap of 4.28 eV.", "Some polarisation reaches 1 per μm at 4.55 eV, and at 4.83 eV all of them do, a spread of 0.28 eV. The first polarisation lies at 49° from c and the last at 40° from a, 85° apart.", "Up to 11 eV, the mean ε₂, smoothed by 0.1 eV, has 6 peaks, of which the lowest in energy and the most prominent are 5.5 at 5.4 eV, 4.6 at 6.5 eV, 1.2 at 8.7 eV and 2.0 at 9.9 eV."]}, "run_times": {"this_property": ["HSE06 single point with band energies (38 atoms, 18 k-points, bands at 9 k-points): 28 s on 16 vCPUs (AMD EPYC).", "r²SCAN+rVV10 single point with independent-particle optics (38 atoms, 48 k-points, 24-point k-mesh for the optics, 187 bands, k·p interpolation between the k-points): 27 s on 16 vCPUs (AMD EPYC).", "r²SCAN+rVV10 single point with independent-particle optics (38 atoms, 48 k-points, 1 k-point for the optics, 56 empty bands): 41 s on 16 vCPUs (Intel Xeon).", "Together these used 26 vCPU-minutes."]}}